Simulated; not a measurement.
{"formula": "YCu4Au", "space_group": "F-43m", "property": "plasma frequency and Fermi velocity", "method": {"name": "r²SCAN", "program": "The DFT code and BoltzTraP2 26.3.1", "known_error": "In our tests on 28 metals, its plasma frequencies missed the measured ones by 13% in the median and were mostly too high, most of all in the magnets Fe and FeSn, at 1.7 and 2.6 times the measured."}, "notes": ["BoltzTraP2 interpolated the bands from 511 irreducible k-points. The sums over the Fermi surface are at 300 K, without spin–orbit coupling. The plasma frequency is Drude's, unscreened. All electrons are taken to have one mean free path λ, which isn't calculated. Correlations that make electrons heavier are left out."], "values": {"plasma_frequency_eV": 3.59, "rms_fermi_velocity_1e5_m_per_s": 3.5, "resistivity_times_mean_free_path_1e-16_ohm_m2": 16.0}, "structure": {"cell": {"a": 7.068}, "sites": [["Y", "4a", 0, 0, 0], ["Cu", "16e", 0.624, 0.624, 0.624], ["Au", "4c", 0.25, 0.25, 0.25]], "relaxed_in": "r²SCAN", "starting_structure": "a calculated one from the Open Quantum Materials Database"}, "ground_state": {"method": "r²SCAN", "program": "dft", "energy_above_hull_meV_per_atom": 0, "magnetic_order": "none"}, "notes_on_the_results": {"notes": ["On their own k-mesh, these sums have 0.59 states per eV and atom at the Fermi level."]}, "run_times": {"this_property": ["r²SCAN single point with band energies, 6 runs (6 atoms, 8×8×8 k-mesh): from 13 s (bands at 45 k-points) to 31 s (bands at 320 k-points) on 4 vCPUs (AMD EPYC), summing to 2.3 min.", "r²SCAN single point with band energies (6 atoms, 8×8×8 k-mesh, bands at 511 k-points): 11 s on 16 vCPUs (AMD EPYC).", "BoltzTraP2, band interpolation and Boltzmann transport, 4 runs (6 atoms, 4 bands): from 8 s (45 irreducible k-points) to 19 s (511 irreducible k-points) on 4 vCPUs (Intel Xeon), summing to 51 s.", "Together these used 15 vCPU-minutes."]}}